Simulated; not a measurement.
{"formula": "Ba4IrAg3", "space_group": "Pm", "property": "relaxed structure and formation energy", "method": {"name": "r²SCAN", "program": "our DFT code", "known_error": "On alloys and other crystals with few anions or none in our tests, it missed measured formation enthalpies by 0.05 eV per atom and volumes by 1.5% on average. Its competing phases and elements may have used any of our builds. Put on one zero, their energies agreed within 0.13 meV per atom in nine of ten, but about one magnetic run in fifty ended in another state."}, "notes": ["A learned potential took the relaxation's first steps, and DFT finished it. No distortion of lower symmetry was looked for, except any that an order of spins or orbitals brings, so the crystal may be unstable against one.", "The values with spin–orbit coupling rest on a further run, with no atom moved. All the others leave it out. In our tests on six compounds, our DFT code and VASP differed by 0.01 eV per atom on average in the coupling's effect on the formation energy.", "The hull is built from a list of measured and predicted phases of these elements, in the same method. Most of those were relaxed by a learned potential and then loosely by DFT, which in a few left the potential's cell as it was.", "In our tests the cohesive energies of 22 transition metals missed by 0.4 eV per atom on average, and a compound carries its elements' errors in proportion.", "The states at the Fermi level are averaged over about 0.1 eV.", "A label such as Ba1 counts that element's sites, in the structure's order.", "The formation energy is relative to bcc Ba, fcc Ir and fcc Ag.", "Our list of phases has no other structure of this formula, so none was compared."], "values": {"formation_energy_eV_per_atom": -0.223, "energy_above_hull_meV_per_atom": 58, "cohesive_energy_eV_per_atom": 3.21, "band_gap_eV": 0.0, "states_at_fermi_level_per_eV_per_atom": 0.62, "unenhanced_sommerfeld_coefficient_mJ_per_K2_per_mol_of_atoms": 1.45, "density_g_per_cm3": 6.6, "volume_Å3_per_atom": 33.52, "magnetic_order": "none", "formation_energy_with_spin_orbit_eV_per_atom": -0.211, "band_gap_with_spin_orbit_eV": 0.0, "states_at_fermi_level_with_spin_orbit_per_eV_per_atom": 0.63, "dimensions_of_bonding": 3, "is_polar": true, "nearest_neighbours_Å": {"Ag–Ag": 2.84, "Ir–Ag": 2.94, "Ba–Ir": 3.25, "Ba–Ag": 3.27}, "neighbours": {"Ba1": "5 Ag (2 at 3.37, 1 at 3.50 and 2 at 3.53 Å), 2 Ir at 3.46 and 3.48 Å and 6 Ba (2 at 4.12, 2 at 4.13 and 2 at 4.20 Å)", "Ba2": "1 Ir at 3.33 Å, 6 Ag at 3.35 to 3.57 Å and 2 Ba at 4.08 Å", "Ba3 and Ba4": "2 Ir at 3.25 to 3.26 Å, 5 Ag at 3.27 to 3.70 Å and 5 Ba at 4.08 to 4.20 Å", "Ir": "2 Ag at 2.94 Å (108° apart) and 7 Ba at 3.25 to 3.48 Å", "Ag1 and Ag3": "2 Ag at 2.84 Å (114° apart) and 7 Ba at 3.50 to 3.70 Å", "Ag2": "2 Ir at 2.94 Å (108° apart) and 7 Ba at 3.27 to 3.57 Å"}, "lowest_mixture_of_other_formulas": [{"formula": "BaAg", "space_group": "Pnma", "share_of_atoms": 0.75, "formation_energy_eV_per_atom": -0.267, "structure_is_from": "the Materials Project"}, {"formula": "Ba8Ir7", "space_group": "P-6m2", "share_of_atoms": 0.208, "formation_energy_eV_per_atom": -0.312, "structure_is_from": "our own calculations"}, {"formula": "BaIr2", "space_group": "P4_332", "share_of_atoms": 0.042, "formation_energy_eV_per_atom": -0.362, "structure_is_by_analogy": true}], "energy_above_that_mixture_meV_per_atom": 58}, "structure": {"cell": {"a": 6.518, "b": 4.755, "c": 8.653, "beta": 90.34}, "sites": [["Ba", "1a", 0, 0, 0], ["Ba", "1a", 0.2602, 0, 0.4764], ["Ba", "1b", 0.5059, 0.5, 0.8799], ["Ba", "1b", 0.7276, 0.5, 0.3285], ["Ir", "1a", 0.4994, 0, 0.137], ["Ag", "1a", 0.7675, 0, 0.6339], ["Ag", "1b", 0.2485, 0.5, 0.2036], ["Ag", "1b", 0.9907, 0.5, 0.6992]], "relaxed_in": "r²SCAN", "before_relaxation": {"source": "a calculated one from the Open Quantum Materials Database", "space_group": "Pm", "cell": {"a": 6.529, "b": 4.798, "c": 8.658, "beta": 90.2}, "sites": [["Ba", "1a", 0, 0, 0], ["Ba", "1a", 0.2543, 0, 0.476], ["Ba", "1b", 0.5072, 0.5, 0.8734], ["Ba", "1b", 0.7306, 0.5, 0.3307], ["Ir", "1a", 0.4975, 0, 0.1365], ["Ag", "1a", 0.7586, 0, 0.634], ["Ag", "1b", 0.2512, 0.5, 0.2018], ["Ag", "1b", 0.9941, 0.5, 0.7006]]}}, "notes_on_the_results": {"notes": ["No lower state came from starting with parallel or opposed spins."]}, "run_times": {"relaxation_and_ground_state": ["The learned potential PET-MAD, first guess at the structure, which DFT may not use (8 atoms): 12 s on 4 vCPUs (AMD EPYC).", "Our DFT code, r²SCAN single point, 11 runs (8 atoms): from 15 s (120 k-points, light settings) to 47 s (120 k-points, spin-polarised, light settings) on 4 vCPUs (AMD EPYC), summing to 6.3 min.", "Our DFT code, r²SCAN single point (8 atoms, 336 k-points): 17 s on 16 vCPUs (AMD EPYC).", "Our DFT code, r²SCAN relaxation (8 atoms, 144 k-points, 5 steps): 17 s on 16 vCPUs (AMD EPYC).", "Our DFT code, r²SCAN single point with band energies (8 atoms, 168 k-points, bands at 226 k-points): 23 s on 16 vCPUs (AMD EPYC).", "Our DFT code, r²SCAN single point with density of states (8 atoms, 80 k-points, 640-point k-mesh for the density of states): 13 s on 16 vCPUs (AMD EPYC).", "Our DFT code, r²SCAN+SOC single point with density of states (8 atoms, 80 k-points, 640-point k-mesh for the density of states): 57 s on 16 vCPUs (AMD EPYC).", "Together these used 60 vCPU-minutes."]}}